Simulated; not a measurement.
{"film": "amorphous In–Ga–Zn oxide (In:Ga:Zn = 3:2:1)", "defect": "one H in an oxygen vacancy", "method": "Plane-wave PAW DFT in VASP 6.6.1, with the potentials In_d, Ga_d_GW, Zn, O and H, at 450 eV, in a periodic amorphous cell of about 72 metal atoms, made self-consistent at the one k-point (¼, ¼, ¼). Each run begins with a rough one in PBEsol, which in a charged cell gives a BRMIX warning, as it starts from neutral atoms. Every run is a single point at a structure that r²SCAN relaxed in our DFT code, in a cell that a learned potential had quenched. A defect's structure is a minimum from a search about one site. It needn't be the lowest there, nor its charge the stable one. The cell has one defect for about 100 O, and a uniform background cancels any charge. Its O are matched to the perfect film's by the least movement, which also names any vacant site, and a distance from the defect is from the nearest of that site and its H. r²SCAN and LAK are meta-GGAs, and HSE06 is a screened hybrid. A quadrupole coupling, as NMR sees it, is C_Q = eQV_zz/h, where V_zz is the largest principal value in size of the electric field gradient at the nucleus, with the atoms at rest and no spin. η is that tensor's asymmetry, from 0 to 1, and near 1 the sign of C_Q means little. Q is 2.85783 for ²H, −25.58 for ¹⁷O, 772 for ¹¹⁵In, 107 for ⁷¹Ga and 122 for ⁶⁷Zn, in mb (Pyykkö, Mol. Phys. 116, 1328, 2018), the last good to 8%. The cores are frozen, so their polarisation is left out. The atoms described are any H, any hydroxyl's O, the nearest metal to any H on metal and, where electrons are trapped, the nearby metal or pair of metals whose spheres gain most s electrons in r²SCAN. Beside an H, those must also match the metals that hold the electrons in our DFT code. If that leaves no O or no metal, the most changed one is added, which is that within 4 Å whose 1s level the defect moves most, up or down. In, Ga and Zn count as bonded to O within 2.65, 2.35 and 2.5 Å, and to H within 2.45, 2.2 and 2.25, and H to O within 1.3.", "film's_making": "The film is modelled by 8 cubic, periodic and stoichiometric cells of 174 atoms, with no surface and no hydrogen of their own. A learned potential cooled each from a melt, at 10 K/ps from 1,900 to 700 K, at no pressure. r²SCAN relaxed the cells to zero pressure, though a cube keeps a shear stress of about 1 GPa, and aged them: it put a vacancy (neutral, and +2) or a proton at each O, or a hydride beside each metal atom, relaxed, undid that and relaxed again, and kept any form that was over 0.04 eV lower with no O–O or metal–metal bond. A wider search can still find lower ones. A sputtered or ALD film isn't made so, and its structure may differ.", "known_errors": "Against PySCF's r²SCAN with all electrons in 11 small molecules, the gradients at In, Ga and Zn were on average 10 to 12% too small with the usual potentials, and 2 to 4% with semicore ones, which free the next s and p shells. With either they were about 4% too small at O, and 3% too large at H. In four cells of amorphous InGaZnO₄, semicore potentials raised In's by 10%, Ga's by 9% and Zn's by 4%. No value here is corrected for that. In five defects' cells with the usual potentials, a cutoff of 600 eV or four k-points moved an element's in r²SCAN by under 1% on average. No larger cell was tried, and no second code has repeated a film.", "lab_check": "Against seven measured couplings of Zn, Ga and O in crystalline oxides and hydroxides, r²SCAN's median miss was 20%, which misses our bar of 15%, LAK's 20% and HSE06's 18%. r²SCAN's were 20 to 26% too small at three Ga, 43% at the one Zn, and up to 17% too large at three O. With semicore potentials, which we tried afterwards, its median miss was 18%. We found none at In or H, or in a film.", "series": "Quadrupole couplings: single H atoms in oxygen vacancies in amorphous In–Ga–Zn oxide (In:Ga:Zn = 3:2:1)", "cell": {"name": "cell 5, site 73, from a later search", "atoms_with_no_defect": "In36 Ga24 Zn12 O102", "side_Å": 12.98, "film's_density_g/cm³": 6.15}, "charge": "−1", "hydrogen_is": "H on metal", "metals_about_the_vacant_site_in_the_perfect_film": "In2Ga", "atoms_within_4_Å_of_the_defect_or_described_below,_by_their_numbers_in_this_cell,_xyz_in_Å": "the vacant site: 0.75 -1.51 -0.87; H 173: 0.00 0.00 0.00; Ga 42: 1.66 -2.44 -1.94; In 27: 0.85 -0.03 -1.93; In 1: -0.02 -1.43 1.14; In 4: -2.20 0.24 -0.83; O 124: 1.03 0.99 1.97; O 96: -1.77 -1.83 -0.03; O 168: -0.94 1.08 -2.17; O 160: -1.65 1.93 0.61; O 92: 2.47 -3.62 -0.76; O 117: 2.65 0.67 -0.83; O 163: 2.09 -1.82 1.73; O 141: 0.67 -3.47 -3.14; O 110: -1.28 -0.61 2.65; O 76: 2.95 -1.52 -2.98; In 14: 0.21 2.84 1.17; Ga 53: 1.98 -3.60 1.06; O 145: 0.15 -3.60 1.35; In 2: 2.90 0.36 1.35; O 88: -0.28 -0.73 -3.85; O 120: 1.06 3.05 -0.76; Ga 51: -2.31 1.02 2.15; Ga 40: -0.84 -2.50 -3.66; Zn 62: -2.11 -3.62 -0.80; O 134: -3.49 0.18 0.90; O 159: -2.18 -3.15 -2.66; In 12: 4.36 -0.51 -1.70; O 136: 1.52 1.73 -3.08; In 25: 0.19 0.49 3.91; Ga 52: 2.66 2.45 -1.59", "about_this_form": ["In r²SCAN this form's highest filled level lies over the conduction edge or within 0.3 eV of it, so in a larger cell the band may take its electrons.", "Its H is bonded as at charge +1, and metals nearby trap the two further electrons. Except in Ga-rich films with no In, such forms nearly always lie over their site's form at +1 in HSE06, even with the Fermi level at the conduction edge."], "nuclei": [{"nucleus": "²H of atom 173", "is": "an H on metal", "neighbours_(and_how_many_O_each_metal_has)": "In at 1.83 Å (4 O), In at 2.11 Å (4 O), In at 2.37 Å (6 O); nearest O at 2.43 and 2.54 Å", "C_Q_MHz": {"r²SCAN": 0.047, "LAK": 0.048, "HSE06": 0.048}, "η": {"r²SCAN": 0.25, "LAK": 0.26, "HSE06": 0.26}}, {"nucleus": "¹⁷O of atom 124", "is": "the most changed O within 4 Å", "neighbours_(and_how_many_O_each_metal_has)": "In at 2.07 Å (6 O), In at 2.16 Å (6 O), In at 2.18 Å (6 O)", "from_the_defect_Å": 2.43, "in_the_perfect_film": "In at 2.09 Å (6 O), In at 2.26 Å (6 O), In at 2.32 Å (6 O), In at 2.36 Å (6 O)", "moved_from_there_Å": 0.46, "in_the_perfect_film_in_r²SCAN": {"C_Q_MHz": 1.31, "η": 0.57}, "C_Q_MHz": {"r²SCAN": 4.84, "LAK": 4.57, "HSE06": 5.12}, "η": {"r²SCAN": 0.11, "LAK": 0.15, "HSE06": 0.09}}, {"nucleus": "¹¹⁵In of atom 1", "is": "the nearest metal to an H on metal", "neighbours": "O at 2.13, 2.14, 2.19 and 2.23 Å; H at 1.83 Å; nearest metal Ga at 2.96 Å", "from_the_defect_Å": 1.83, "in_the_perfect_film": "O at 2.11, 2.14, 2.18, 2.20, 2.29 and 2.36 Å; nearest metal Ga at 2.96 Å", "moved_from_there_Å": 0.07, "in_the_perfect_film_in_r²SCAN": {"C_Q_MHz": 131, "η": 0.4}, "C_Q_MHz": {"r²SCAN": -170, "LAK": -171, "HSE06": -177}, "η": {"r²SCAN": 0.85, "LAK": 0.83, "HSE06": 0.86}}, {"nucleus": "⁷¹Ga of atom 42", "is": "a metal with a share of the trapped electrons", "neighbours": "O at 1.86, 1.87 and 1.89 Å; nearest metal In at 2.53 Å", "from_the_defect_Å": 1.68, "in_the_perfect_film": "O at 1.81, 1.83, 1.84 and 1.87 Å; nearest metal In at 2.87 Å", "moved_from_there_Å": 0.28, "s_electrons_gained_in_r²SCAN": 0.11, "in_the_perfect_film_in_r²SCAN": {"C_Q_MHz": 13.4, "η": 0.76}, "C_Q_MHz": {"r²SCAN": -11.1, "LAK": -12.8, "HSE06": -12.1}, "η": {"r²SCAN": 0.25, "LAK": 0.22, "HSE06": 0.21}}, {"nucleus": "¹¹⁵In of atom 27", "is": "a metal with a share of the trapped electrons", "neighbours": "O at 2.12, 2.21, 2.22 and 2.34 Å; H at 2.11 Å; nearest metal Ga at 2.53 Å", "from_the_defect_Å": 1.82, "in_the_perfect_film": "O at 2.08, 2.12, 2.13, 2.18, 2.20 and 2.31 Å; nearest metal Ga at 2.87 Å", "moved_from_there_Å": 0.32, "s_electrons_gained_in_r²SCAN": 0.1, "in_the_perfect_film_in_r²SCAN": {"C_Q_MHz": 232, "η": 0.48}, "C_Q_MHz": {"r²SCAN": -297, "LAK": -309, "HSE06": -323}, "η": {"r²SCAN": 0.68, "LAK": 0.65, "HSE06": 0.68}}], "other_atoms_within_4_Å": {"columns": "the atom (and its neighbours), its distance from the defect in Å, C_Q in MHz in the perfect film in r²SCAN, the same here in r²SCAN, LAK and HSE06, and η here in r²SCAN", "rows": ["In 4 (6 O and 1 H, was 6 O) 2.37 -286 -299 -297 -314 0.82", "O 96 (In3Zn) 2.54 -2.40 -1.26 -1.25 -1.28 0.57", "O 168 (In3Ga, was In2Ga) 2.60 5.11 3.52 3.28 3.71 0.50", "O 160 (In2Ga2) 2.61 -1.44 -1.71 -1.72 -1.69 0.87", "O 92 (InGa2) 2.72 5.51 5.70 5.23 5.96 0.20", "O 117 (In3Ga) 2.86 -1.49 -0.99 -1.00 -1.06 0.34", "O 163 (In3Ga) 2.95 3.12 3.51 3.22 3.72 0.34", "O 141 (Ga3) 2.99 5.18 4.97 4.59 5.16 0.14", "O 110 (In2GaZn) 3.01 -2.90 -2.72 -2.73 -2.72 0.62", "O 76 (In2Ga, was In3Ga) 3.04 -1.92 4.24 3.99 4.54 0.30", "In 14 (6 O) 3.07 -213 -165 -163 -171 0.78", "Ga 53 (4 O) 3.10 -20.5 -18.8 -18.8 -19.7 0.53", "O 145 (In2Ga) 3.11 4.34 4.54 4.15 4.79 0.51", "In 2 (6 O) 3.22 -248 -241 -239 -253 0.39", "O 88 (In2Ga2, was In2Ga) 3.25 2.85 -2.39 -2.29 -2.46 0.41", "O 120 (In2Ga) 3.31 5.61 5.58 5.22 5.83 0.28", "Ga 51 (5 O) 3.32 18.3 16.2 16.3 16.5 0.79", "Ga 40 (4 O) 3.36 22.0 20.5 20.4 21.3 0.83", "Zn 62 (4 O) 3.56 22.8 24.6 25.0 24.9 0.02", "O 134 (In3Ga) 3.61 -2.48 -1.93 -1.90 -1.97 0.68", "O 159 (GaZn2) 3.81 5.41 5.17 4.73 5.39 0.51", "In 12 (6 O) 3.84 -153 -131 -130 -138 0.33", "O 136 (In2Ga2) 3.85 -1.94 -2.05 -1.96 -2.11 0.59", "In 25 (6 O) 3.94 -210 144 142 151 0.80", "Ga 52 (5 O) 3.95 20.1 17.8 18.0 18.4 0.52"]}, "run_times": ["r²SCAN ground state, with core levels and field gradients, in VASP, 2 runs (174 atoms): 596 to 1,339 s each on 16 vCPUs (AMD EPYC, Intel Xeon).", "LAK ground state, with core levels and field gradients, in VASP (174 atoms): 1,154 s on 16 vCPUs (AMD EPYC).", "HSE06 ground state, with core levels and field gradients, in VASP (174 atoms): 3,161 s on 16 vCPUs (Intel Xeon)."]}